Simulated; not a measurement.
{"formula": "Ba3PbO", "space_group": "Pm-3m", "property": "orbital make-up of the electronic states", "method": {"name": "r²SCAN+rVV10, with Löwdin's projections of the states", "program": "our DFT code", "known_error": "In our tests on 61 crystals, our DFT code and VASP agreed within 0.05 eV on a centre and 1 point on a share nine times in ten, but another choice of orbitals often changes a share by 10 to 60% of itself, and typically moves a centre by 0.1 eV, or by 0.3 for an early metal's d and 0.7 for a metal's p."}, "notes": ["Our DFT code projects the states on free atoms' orbitals, made orthogonal by Löwdin's method, and our own script averages over energy, so counts and shares are approximate.", "A shell's centre is the mean energy of the middle 80% of its filled states, over all its element's atoms, and its marks are the means around their 10% and 90% points. Its count includes its share of the bonds, so a formally empty shell has one too.", "What a shell has below the lowest energy that is counted, as in the 2s bands of N, O and F, is left out, so its count can be short.", "Energies are from the Fermi level, and states are counted down to −12 eV, or −17 for Ba 5p and Pb 6s. A shell may have gaps between its marks, so its centre is a mean and needn't be a level. Weight in a distant band can pull a mark far out, and the centre too.", "Densities of states are of both spins, and are converged to about 5%, except beside narrow peaks and in dips. Those at the Fermi level are averaged over about 0.1 eV, so beside a steep edge they take in its tail.", "The rest of the states lies in shells that aren't named, such as most elements' outer s, or in no orbital, as between the atoms. Most metals' empty p shells aren't projected on, so their neighbours' counts and shares take in part of that weight.", "The empty d shell of Ba is projected on for the shares, and not for the counts.", "The d shell of Ba is wide enough to take in part of the neighbours' states, so its weight at the Fermi level can be too high.", "These states are calculated without spin–orbit coupling, which would split Ba 5p and Pb 6p."], "caution": "The crystal's structure or ground state is in some doubt; see the notes after the results.", "structure": {"cell": {"a": 5.453}, "sites": [["Ba", "3c", 0, 0.5, 0.5], ["Pb", "1a", 0, 0, 0], ["O", "1b", 0.5, 0.5, 0.5]], "relaxed_in": "r²SCAN+rVV10", "starting_structure": "a measured one from the Crystallography Open Database"}, "values": {"filled_shells": {"Ba 5p": {"electrons_per_atom": 5.9, "centre_eV": -14.19, "lower_mark_eV": -14.7, "upper_mark_eV": -13.8}, "Pb 6s": {"electrons_per_atom": 1.8, "centre_eV": -7.87, "lower_mark_eV": -8.0, "upper_mark_eV": -7.8}, "Pb 6p": {"electrons_per_atom": 4.2, "centre_eV": -1.11, "lower_mark_eV": -1.8, "upper_mark_eV": -0.6}, "O 2p": {"electrons_per_atom": 5.3, "centre_eV": -3.9, "lower_mark_eV": -4.5, "upper_mark_eV": -3.3}}, "states_at_the_fermi_level_per_eV_per_atom": 0.023, "mean_states_per_eV_per_atom_in_ranges_from_the_fermi_level": {"−1.5 to 0 eV": 0.6, "−0.3 to 0 eV": 0.026, "0 to 0.3 eV": 0.083, "0 to 1.5 eV": 0.53}, "shares_at_the_fermi_level_percent": {"Ba 5d": 79, "Pb 6p": 16, "the rest": 5}, "states_at_the_fermi_level_per_eV_per_atom_of_its_element": {"Ba 5d": 0.03, "Pb 6s": 0.0, "Pb 6p": 0.018, "O 2p": 0.0}}, "ground_state": {"method": "r²SCAN+rVV10", "program": "our DFT code", "energy_above_hull_meV_per_atom": 0, "magnetic_order": "none"}, "notes_on_the_results": {"notes": ["Within 1.5 eV of the Fermi level the density of states, per eV and atom and averaged over about 0.1 eV, is highest (1.21) at the upper end of that range. Within 1.5 eV of the Fermi level it is lowest (0.019) at −0.05 eV.", "The remaining notes are on the crystal's structure and ground state.", "The ground state's bands, in r²SCAN+rVV10, touch or overlap only slightly, and that functional can close a real gap."]}, "run_times": {"this_property": ["Our DFT code, r²SCAN+rVV10 single point with density of states, 2 runs (5 atoms, 7×7×7 k-mesh, 12×12×12 k-mesh for the density of states): 15 to 16 s each on 4 vCPUs (AMD EPYC).", "Of these, the runs added for the analysis of the shells (methods run: r²SCAN+rVV10) used 60 vCPU-seconds.", "Of these, the runs added for the analysis of the Fermi level (methods run: r²SCAN+rVV10) used 64 vCPU-seconds.", "A calculation may also rest on runs that weren't added for it."]}}